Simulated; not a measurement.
{"formula": "Zr3Zn3Al", "space_group": "Imm2", "property": "a calculation that gave no result", "of": {"calculation": "magnetocrystalline anisotropy", "settings": {"functional": "r2SCAN", "self-consistent": false}}, "method": {"name": "magnetocrystalline anisotropy, for the crystal as relaxed in r²SCAN", "program": "dft"}, "caution": "The crystal's structure or ground state is in some doubt; see the notes after the results.", "structure": {"cell": {"a": 3.294, "b": 4.213, "c": 18.446}, "sites": [["Zr", "2a", 0, 0, 0], ["Zr", "2a", 0, 0, 0.3994], ["Zr", "2b", 0, 0.5, 0.1969], ["Zn", "2a", 0, 0, 0.558], ["Zn", "2a", 0, 0, 0.8399], ["Zn", "2b", 0, 0.5, 0.6307], ["Al", "2b", 0, 0.5, 0.7655]], "relaxed_in": "r²SCAN", "starting_structure": "a calculated one from the Alexandria database"}, "ground_state": {"method": "r²SCAN", "program": "dft", "energy_above_hull_meV_per_atom": 56, "magnetic_order": "ferromagnetic", "kind_of_order_is_decided_in_this_method": false}, "notes_on_the_results": {"notes": ["The anisotropy is not settled, since the spins' response to spin–orbit coupling could not be solved.", "The remaining notes are on the crystal's structure and ground state.", "The magnetic order is undecided, since the lowest states are too close to rank with confidence. DFT often gives a metal weak moments that the real one lacks, so this one's may not be real."]}, "run_times": {"this_calculation": ["r²SCAN single point with force-theorem magnetic anisotropy, stopped by an error (7 atoms, 288 k-points, spin-polarised): 71 s on 16 vCPUs (Intel Xeon)."]}}